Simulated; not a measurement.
{"step": "SiH3N(C(CH3)(NCH(CH3)2))(CH(CH3)2)* → SiH2N(C(CH3)(NCH(CH3)2))(CH(CH3)2)* + H*", "face": "Co(0001)", "about": "Part of a network of reactions for the thermal atomic layer deposition of Co on itself. The slab was cut from the crystal at rev-vdW-DF2's lattice (a = 2.478, c = 4.003 Å), and is 6.0 Å thick, with its lowest 50% of atoms held. It's a magnet in rev-vdW-DF2, with up to 1.7 μB on an atom, and the learned potentials that proposed its structures take no spin. In rev-vdW-DF2's tests of this slab with Cl, CO and an adatom, a finer k-mesh than the energies' moved an energy of adsorption by up to 0.02 eV (1.2%), a wider cell (where the site was the same) by 0.01 eV (0.7%), and more held layers by 0.02 eV (0.9%), where the percentages are of those energies' mean size. r²SCAN+rVV10 makes the clean slab a stronger magnet than rev-vdW-DF2 does (1.80 μB an atom against 1.67), and can stand apart on it: counted from CH₄ and H₂, it puts a C atom 0.67 eV higher, against at most 0.13 on the pure metals without spin.", "method": "Plane-wave PAW DFT in our DFT code. rev-vdW-DF2 made the structures and vibrations, from starts that learned potentials proposed, and r²SCAN+rVV10, optB88-vdW and RPBE are single points on those structures. optB88-vdW is close kin to rev-vdW-DF2, so their agreement shows little, and RPBE has no dispersion, so it binds large fragments too weakly. A star marks what is adsorbed. Each fragment is alone in its cell on a clean face, where a film that grows is crowded and rough. Energies are electronic, with no zero-point energy unless they say so. The slab is Co100, with its lowest 50 atoms held, in a cell of 1.33 nm² by 27.5 Å, with a dipole correction. Its k-mesh is 2×2 shifted for structures and 2×2 shifted for energies, which are extrapolated from a Gaussian smearing of 0.2 eV. Each energy had a search for lower electronic states. rev-vdW-DF2's also tested for a magnet, and the other methods have spin only where it found one. Wavenumbers are with the slab held still, so by the reduced mass the stretch of a bond to one of its atoms is too low, by up to about half where that atom is much the lighter. Reactants and products are each at their lowest found, and apart, from runs that aren't among those timed here. For a metal complex that any cycle doses, a whole silane, H2, O2, O3 and N2O, that is only among the forms in which it lands from the gas. Free molecules and solids were relaxed in rev-vdW-DF2 too, in cells and meshes of their own, and each method has one cutoff for them and the slab. Atoms count as bonded within 1.22 times the sum of their covalent radii plus 0.1 Å, and hollows of different stacking aren't told apart.", "search": "The learned potential PET-MAD began 18 scans and 40 guesses with the bonds half made, and refined the lowest, which it also tried at 24 other places. Another learned potential climbed from 32 copies of the lowest tops. DFT tried 3 of the lowest paths, and a lower one may exist. Moves between sites and conformers are taken to be faster than the step. One calculator jumped between all these structures, which is the likely cause of any warning on its trajectory's energy.", "known_errors": ["Against 15 barriers of small molecules on Ru, Rh, Ir and NiAl, derived from measurements (three are those of functionals that match molecular beams, one of them RPBE), the mean absolute error was 0.41 eV (46% of the mean size) in rev-vdW-DF2, 0.50 (55%) in r²SCAN+rVV10, 0.35 (39%) in optB88-vdW and 0.16 (18%) in RPBE. On average rev-vdW-DF2 put the 7 from the gas 0.56 eV (77%) too low, the 5 splittings on the surface 0.29 eV (31%) too low and the 3 recombinations 0.28 eV (22%) too high. In rev-vdW-DF2, 29 differences between them of over 0.2 eV (0.87 on average) were 58% off, and 86% had the right sign. So rev-vdW-DF2 missed our pass mark (0.2 eV and 25%, with differences under 50% off and 85% right in sign). RPBE met it. Trends between faces are barely tested. No measured case had a halogen, a precursor or a large ligand, or was on Mo or a silicide.", "A random 162 steps were searched again on PET-MAD alone, about three times as hard and from another seed. In rev-vdW-DF2 its top was over 0.1 eV lower (about 14% of a typical barrier) in 24, and that much higher in 11. Only 10 of the lower ones were converged saddles that lead to the products, and those were at most 0.5 eV lower.", "As a test of the program alone, VASP made r²SCAN+rVV10 single points on the same structures for 1099 steps of smaller fragments without spin. Its barriers differed from our DFT code's by a mean 0.004 eV (0.6% of their mean size), and by at most 0.03."], "outcome": "On the lowest proposed path DFT couldn't converge this step's saddle, so the barrier is only an estimate, which may be too high or too low. The top is no stationary point: DFT relaxed it with its reacting coordinates held where PET-MAD's path was highest, and with springs on any other bond within the adsorbate that was about to part. Its distances from the slab were held too, as a first relaxation slid away from that point or was otherwise unsound. ", "reaction_energy_eV": {"rev-vdW-DF2": -2.38, "r²SCAN+rVV10": -2.49, "optB88-vdW": -2.1, "RPBE": -1.02, "range": "1.47 eV, 74% of their mean size (0.39 eV without RPBE)", "signs": "agree"}, "in_rev-vdW-DF2": {"apart": {"SiH3N(C(CH3)(NCH(CH3)2))(CH(CH3)2)*": "no bond to the slab", "SiH2N(C(CH3)(NCH(CH3)2))(CH(CH3)2)*": "N to 1 Co (×2); Si to 3 Co; H to 1 Co", "H*": "H to 3 Co"}, "at_the_top": {"bonds_to_the_slab_Å": "none, and the nearest contact is 2.03 Å", "own_bonds_Å": {"C1–C5": 1.51, "C5–N6": 1.29, "N6–C7": 1.46, "C7–C9": 1.53, "C7–C13": 1.53, "C5–N17": 1.4, "N17–Si18": 1.77, "Si18–H19": 1.48, "Si18–H20": 1.48, "Si18–H21": 1.49, "N17–C22": 1.49, "C22–C24": 1.53, "C22–C28": 1.53}, "bader_charge_e": -0.03, "bader_charges_e": {"C1": 0.01, "C5": 1.02, "N6": -1.11, "C7": 0.37, "C9": 0.0, "C13": 0.02, "N17": -1.43, "Si18": 2.77, "C22": 0.33, "C24": 0.01, "C28": -0.02}, "work_function_eV": {"clean": 5.22, "with_it": 4.14}, "moment_of_the_cell_μB": {"clean": 165.6, "with_it": 165.45}, "largest_move_of_a_slab_atom_Å": 0.02, "wavenumbers_cm-1": "10 33 46 48 64 71 85 89 112 128 138 152 197 208 239 246 252 275 305 313 339 369 388 419 427 450 492 507 567 657 669 715 789 840 862 879 893 904 921 925 937 943 961 1003 1012 1024 1088 1109 1113 1127 1147 1153 1255 1265 1274 1292 1295 1307 1310 1321 1345 1361 1369 1392 1401 1407 1412 1427 1432 1434 1443 1446 1588 2152 2223 2231 2716 2733 2745 2819 2852 2908 2940 2967 2967 2970 2972 2987 3017 3019 3022 3041 3077"}}, "notes": ["SiH3N(C(CH3)(NCH(CH3)2))(CH(CH3)2)* is taken as it lands from the gas, with no full bond from its Si to the slab. A form with one may be much lower, and may be the one in which it lands on another face.", "Whatever has over nine atoms other than H is in a wider cell than the rest. Each energy is taken against its own cell's clean slab.", "Past the top further bonds part, to give SiHN(C(CH3)(NCH(CH3)2))(CH(CH3)2)* + 2 H*, so the path doesn't end at the equation's products, and any backward rate follows only from detailed balance.", "In RPBE the reactant lies above the free molecule at this structure, so that method's rates here mean little."], "doubts": ["Some of these results are doubtful; see the notes after them."], "notes_on_the_results": {"doubts": ["On PET-MAD the molecule broke as it landed in 82 of 112 tries, so it probably also has a faster way to split than this one."]}, "run_times": ["a search for a fragment's poses with the learned potential PET-MAD (131 atoms): 1,827 s on 16 vCPUs (AMD EPYC).", "a search for a step's saddles with the learned potential PET-MAD (131 atoms): 3,921 s on 16 vCPUs (AMD EPYC).", "rev-vdW-DF2 search for a saddle and its ends in our DFT code, with the learned potential PET-MAD choosing the steps (131 atoms): 23,790 s on 16 vCPUs (Intel Xeon).", "rev-vdW-DF2 relaxation of a slab in our DFT code (100 atoms): 225 s on 16 vCPUs (AMD EPYC).", "rev-vdW-DF2 single point on a slab in our DFT code, with a search for lower electronic states, 3 runs (100 to 131 atoms): 280 to 552 s each on 16 vCPUs (AMD EPYC).", "r²SCAN+rVV10 single point on a slab in our DFT code, with a search for lower electronic states, 2 runs (100 to 131 atoms): 720 to 1,845 s each on 16 vCPUs (AMD EPYC, Intel Xeon).", "optB88-vdW single point on a slab in our DFT code, with a search for lower electronic states, 2 runs (100 to 131 atoms): 644 to 1,074 s each on 16 vCPUs (Intel Xeon).", "RPBE single point on a slab in our DFT code, with a search for lower electronic states, 2 runs (100 to 131 atoms): 252 to 719 s each on 16 vCPUs (AMD EPYC, Intel Xeon).", "searches for saddles and their ends with a learned potential, and not DFT (131 atoms): 17 s on one shared H100.", "rev-vdW-DF2 relaxation of a held top in our DFT code, with the learned potential PET-MAD choosing the steps (131 atoms): 1,286 s on 16 vCPUs (Intel Xeon).", "rev-vdW-DF2 force constants of an adsorbate by finite differences in our DFT code, 6 runs (131 atoms): 2,453 to 5,182 s each on 16 vCPUs (AMD EPYC, Intel Xeon)."]}